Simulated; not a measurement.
{"material": "NbO on Si(001)", "family": "metallic compounds on silicon and germanium", "design": {"semiconductor": "Si", "face": "(001)", "contact": "NbO"}, "name": "NbO on Si(001)", "semiconductor": "Si", "semiconductor_face": "(001)", "contact": "NbO", "contact_structure": "relaxed from COD 1010410", "contact_space_group": "Pm-3m", "spin": "none, so any magnetic order is left out", "terminating_element": null, "segregated_element": null, "method": "Periodic cells of alternating semiconductor and contact, each with two interfaces and its own orientation of the contact, which takes the strain. The learned potential PET-MAD chose each cell's endings and arrangement. Our DFT code then relaxed all but the semiconductor's middle in r²SCAN (PAW, 480 eV). A barrier joins r²SCAN's Fermi level to the bulk's HSE06 band edges through the electrostatic potential in that middle, with spin–orbit coupling in the valence edge. It and the interface energy are means of the cell's two interfaces. The interface energy is against the bulk semiconductor and the strained contact, whose strain energy is the learned potential's, at the chemical potentials given, which are in the middle of any range that is left free, and against the pure element for any added atoms. That with no reservoir has each cell at the potentials that favour it least, of those that the two crystals allow. A relaxation has settled once its forces are under 0.12 eV/Å and the next step promises under 0.03 eV, or once they are under 0.35 eV/Å and two steps have gained under 0.03 eV.", "check_against_measurements": {"summary": "This method failed its comparison with measurements on such contacts. Against published barriers of 12 compound contacts on Si and Ge, half of them sputtered nitrides and most with one reading, it was 0.30 eV off (root mean square). The difference between two contacts was 0.36 eV off, which is worse than the 0.26 eV of predicting none, and had the right sign in only 7 of 18 pairs that differ by 0.2 eV or more. Three of the nitrides, including the worst miss, had an amorphous layer at the interface, which the calculation lacks, but it fails without them too. SiGe and interface energies are unchecked. So these values are this method's, and aren't known to be a real contact's.", "properties": {}}, "notes": ["every interface is clean and at 0 K; the search lets the outer 3 to 4 Å of each crystal mix, which for a reactive metal can take up most or all of the contact, as that may be only 11 Å thick", "the search is short and can miss the lowest arrangement, and the barriers have no image lowering or band bending", "the k-mesh is shifted to leave out the zone's centre, so states at a band's very edge aren't sampled; a negative barrier means that the Fermi level lies in the band, and its size is rough", "VASP supplied the band edges' small steps from the k-mesh to the true extrema, and the spin–orbit shift"], "caution": "Some of these results are doubtful; see the notes after them.", "electron_barrier_eV": 0.27, "hole_barrier_eV": 0.84, "hse06_band_gap_eV": 1.12, "interface_energy_J_per_m2": -0.05, "interface_energy_with_no_reservoir_J_per_m2": 2.35, "values_are": "means over the cells", "cells_without_a_result": 0, "barrier_standard_error_eV": 0.14, "barrier_standard_error_is": "from the 0.14 eV by which such a contact's cells usually scatter", "chemical_potentials_against_the_elements_eV": {"Si": 0.0, "Nb": -2.22, "O": -2.22}, "cells": [{"contact_face": "(100)", "contact_strains_percent": [2.0, 2.0], "area_angstrom2": 74.0, "formula": "Nb36O46Si88", "electron_barrier_eV": 0.27, "hole_barrier_eV": 0.84, "interface_energy_J_per_m2": -0.05, "k_mesh": [4, 4, 1], "largest_force_eV_per_angstrom": 0.072, "relaxation_settled": true, "thickest_mixed_layer_angstrom": 0.7, "contact_atoms": 82, "contact_atoms_over_3.6_angstrom_from_the_semiconductors": 49, "structure_from_the_learned_potential": {"lattice_angstrom": [[3.846, 7.693, 0.0], [-7.693, 3.846, 0.0], [-0.06, 0.793, 37.983]], "species": ["O", "O", "O", "Nb", "Nb", "O", "Nb", "Nb", "Nb", "Nb", "Nb", "Nb", "Nb", "Nb", "O", "O", "Nb", "O", "O", "O", "O", "O", "O", "Nb", "Si", "Si", "Si", "O", "O", "Si", "Si", "Si", "Si", "Si", "Si", "Si", "Si", "Si", "Si", "Si", "Si", "Si", "Si", "Si", "Si", "Si", "Si", "Si", "Si", "Si", "Si", "Si", "Si", "Si", "Si", "Si", "Si", "Si", "Si", "Si", "Si", "Si", "Si", "Si", "Si", "Si", "Si", "Si", "Si", "Si", "Si", "Si", "Si", "Si", "Si", "Si", "Si", "Si", "Si", "Si", "Si", "Si", "Si", "Si", "Si", "Si", "Si", "Si", "Si", "Si", "Si", "Si", "Si", "Si", "Si", "Si", "Si", "Si", "Si", "Si", "Si", "Si", "Si", "Si", "Si", "Si", "Si", "Si", "Si", "Si", "Si", "O", "O", "Si", "Si", "Si", "O", "O", "O", "O", "O", "O", "O", "Nb", "Nb", "Nb", "Nb", "Nb", "Nb", "Nb", "Nb", "O", "O", "O", "O", "O", "O", "O", "O", "O", "O", "O", "Nb", "Nb", "Nb", "Nb", "Nb", "Nb", "Nb", "Nb", "Nb", "Nb", "Nb", "Nb", "O", "O", "O", "O", "O", "O", "O", "O", "O", "O", "O", "O", "Nb", "Nb", "Nb", "Nb"], "cartesian_positions_angstrom": [[3.522, 7.15, -15.289], [1.582, 3.337, -15.257], [-0.325, 9.111, -15.202], [-6.968, 5.196, -15.231], [1.558, 8.02, -15.19], [-2.258, 5.281, -15.146], [-0.273, 4.435, -15.129], [2.457, 5.288, -15.141], [-4.243, 6.116, -15.15], [-3.356, 3.411, -15.124], [-1.152, 7.141, -15.117], [-2.206, 10.153, -15.117], [-1.214, 2.196, -13.29], [-5.276, 4.332, -13.211], [0.601, 1.36, -13.206], [-4.267, 6.288, -13.182], [0.776, 6.278, -13.157], [1.666, 8.122, -13.126], [-2.321, 10.075, -13.106], [2.531, 5.245, -13.044], [-0.347, 4.323, -12.997], [-3.257, 3.427, -12.998], [-1.146, 7.319, -12.989], [-3.376, 8.182, -12.532], [-0.762, 4.187, -11.357], [-3.112, 3.942, -11.323], [-1.074, 7.857, -11.328], [-0.209, 2.63, -11.168], [-3.796, 11.528, -10.704], [-3.762, 6.119, -10.451], [-3.758, 9.853, -10.351], [-3.814, 1.98, -10.205], [-0.052, 6.0, -10.135], [-0.001, 1.466, -9.98], [-5.643, 5.755, -8.93], [1.996, 5.799, -8.93], [-1.92, 9.693, -8.848], [-2.022, 5.821, -8.825], [-1.967, 1.787, -8.746], [-5.778, 7.694, -7.572], [-1.928, 3.833, -7.514], [-5.701, 3.888, -7.471], [-1.94, 7.744, -7.478], [1.908, 7.603, -7.399], [-0.03, 7.681, -6.098], [-3.811, 3.846, -6.106], [-3.875, 7.708, -6.142], [-7.658, 3.851, -6.118], [0.008, 3.848, -6.156], [0.0, 9.616, -4.76], [-3.846, 5.77, -4.76], [-3.846, 9.616, -4.76], [0.0, 1.923, -4.76], [0.0, 5.77, -4.76], [1.923, 5.77, -3.4], [-1.923, 1.923, -3.4], [-1.923, 5.77, -3.4], [-1.923, 9.616, -3.4], [-5.77, 5.77, -3.4], [1.923, 7.693, -2.04], [-1.923, 3.846, -2.04], [-1.923, 7.693, -2.04], [-5.77, 3.846, -2.04], [-5.77, 7.693, -2.04], [-3.846, 7.693, -0.68], [-7.693, 3.846, -0.68], [0.0, 3.846, -0.68], [0.0, 7.693, -0.68], [-3.846, 3.846, -0.68], [-3.846, 9.616, 0.68], [0.0, 1.923, 0.68], [0.0, 5.77, 0.68], [0.0, 9.616, 0.68], [-3.846, 5.77, 0.68], [-1.923, 5.77, 2.04], [-1.923, 9.616, 2.04], [-5.77, 5.77, 2.04], [1.923, 5.77, 2.04], [-1.923, 1.923, 2.04], [-1.923, 7.693, 3.4], [-5.77, 3.846, 3.4], [-5.77, 7.693, 3.4], [1.923, 7.693, 3.4], [-1.923, 3.846, 3.4], [0.0, 3.846, 4.76], [0.0, 7.693, 4.76], [-3.846, 3.846, 4.76], [-3.846, 7.693, 4.76], [-3.846, 11.539, 4.76], [-0.013, 5.772, 6.152], [0.011, 9.612, 6.106], [-3.812, 5.766, 6.142], [-3.892, 9.621, 6.112], [0.005, 1.919, 6.102], [-1.946, 9.64, 7.398], [-5.767, 5.786, 7.453], [-1.905, 1.868, 7.47], [1.903, 5.775, 7.53], [-1.908, 5.767, 7.578], [-5.799, 3.844, 8.769], [-1.93, 7.82, 8.843], [1.921, 3.822, 8.856], [-1.876, 3.725, 8.883], [1.938, 7.691, 8.93], [-3.896, 3.762, 10.094], [-3.858, 7.566, 10.218], [-0.033, 7.863, 10.238], [-3.773, 11.471, 10.241], [0.073, 3.531, 10.291], [-3.266, 5.615, 11.291], [-0.883, 6.088, 11.459], [-0.004, 4.716, 11.456], [-3.994, 8.441, 11.629], [-4.101, 2.076, 11.71], [0.503, 1.706, 11.704], [-3.986, 10.032, 12.07], [2.139, 6.518, 12.538], [-1.565, 9.382, 12.688], [-3.005, 2.743, 12.788], [-0.751, 1.873, 12.851], [-3.924, 5.529, 12.845], [-0.613, 6.609, 13.007], [1.473, 4.116, 14.238], [-2.383, 10.693, 14.316], [-2.233, 1.436, 14.325], [-3.362, 4.152, 14.376], [2.455, 6.11, 14.416], [0.577, 2.137, 14.398], [-4.313, 6.868, 14.404], [-1.221, 8.006, 14.428], [-0.369, 5.232, 14.52], [-0.382, 0.237, 14.685], [-2.348, 6.089, 14.723], [-4.238, 2.217, 14.848], [-0.358, 5.085, 16.537], [-4.299, 7.029, 16.463], [-2.294, 1.229, 16.461], [-6.196, 3.179, 16.482], [2.478, 6.008, 16.55], [-1.344, 7.964, 16.498], [0.595, 2.245, 16.481], [-3.282, 4.157, 16.475], [0.609, 7.046, 16.371], [-3.288, 8.934, 16.492], [-1.368, 3.169, 16.475], [-5.226, 5.06, 16.325], [-0.451, 4.972, 18.621], [-4.183, 7.118, 18.581], [-2.256, 1.364, 18.58], [-6.225, 3.037, 18.585], [2.614, 5.987, 18.613], [-1.461, 8.023, 18.592], [0.456, 2.257, 18.579], [-3.167, 4.07, 18.584], [1.527, 4.124, 18.602], [-2.316, 6.046, 18.593], [-0.393, 0.278, 18.592], [-4.242, 2.202, 18.582], [-0.417, 5.085, 20.739], [-4.233, 6.998, 20.665], [-2.329, 1.238, 20.671], [-6.152, 3.144, 20.686], [2.495, 6.035, 20.713], [-1.357, 7.967, 20.726], [0.572, 2.191, 20.648], [-3.267, 4.117, 20.719], [0.563, 7.001, 20.798], [-3.27, 8.925, 20.589], [-1.361, 3.161, 20.561], [-5.18, 5.064, 20.768]]}, "structure_relaxed_in_r2scan": {"lattice_angstrom": [[3.846, 7.693, 0.0], [-7.693, 3.846, 0.0], [0.004, 0.772, 37.879]], "species": ["O", "O", "O", "Nb", "Nb", "O", "Nb", "Nb", "Nb", "Nb", "Nb", "Nb", "Nb", "Nb", "O", "O", "Nb", "O", "O", "O", "O", "O", "O", "Nb", "Si", "Si", "Si", "O", "O", "Si", "Si", "Si", "Si", "Si", "Si", "Si", "Si", "Si", "Si", "Si", "Si", "Si", "Si", "Si", "Si", "Si", "Si", "Si", "Si", "Si", "Si", "Si", "Si", "Si", "Si", "Si", "Si", "Si", "Si", "Si", "Si", "Si", "Si", "Si", "Si", "Si", "Si", "Si", "Si", "Si", "Si", "Si", "Si", "Si", "Si", "Si", "Si", "Si", "Si", "Si", "Si", "Si", "Si", "Si", "Si", "Si", "Si", "Si", "Si", "Si", "Si", "Si", "Si", "Si", "Si", "Si", "Si", "Si", "Si", "Si", "Si", "Si", "Si", "Si", "Si", "Si", "Si", "Si", "Si", "Si", "Si", "O", "O", "Si", "Si", "Si", "O", "O", "O", "O", "O", "O", "O", "Nb", "Nb", "Nb", "Nb", "Nb", "Nb", "Nb", "Nb", "O", "O", "O", "O", "O", "O", "O", "O", "O", "O", "O", "Nb", "Nb", "Nb", "Nb", "Nb", "Nb", "Nb", "Nb", "Nb", "Nb", "Nb", "Nb", "O", "O", "O", "O", "O", "O", "O", "O", "O", "O", "O", "O", "Nb", "Nb", "Nb", "Nb"], "cartesian_positions_angstrom": [[3.512, 7.124, -15.226], [1.572, 3.307, -15.208], [-0.327, 9.07, -15.162], [-7.03, 5.199, -15.186], [1.57, 8.048, -15.14], [-2.247, 5.235, -15.128], [-0.309, 4.307, -15.091], [2.511, 5.232, -15.114], [-4.196, 6.152, -15.137], [-3.288, 3.329, -15.086], [-1.229, 7.132, -15.114], [-2.25, 10.031, -15.092], [-1.22, 2.171, -13.252], [-5.268, 4.292, -13.191], [0.619, 1.339, -13.189], [-4.267, 6.23, -13.18], [0.756, 6.238, -13.144], [1.648, 8.095, -13.099], [-2.316, 10.057, -13.097], [2.502, 5.214, -13.033], [-0.398, 4.297, -12.979], [-3.227, 3.403, -12.986], [-1.169, 7.296, -12.992], [-3.408, 8.171, -12.556], [-0.782, 4.173, -11.327], [-3.15, 3.941, -11.318], [-1.085, 7.851, -11.336], [-0.202, 2.625, -11.141], [-3.774, 11.526, -10.683], [-3.775, 6.132, -10.442], [-3.749, 9.843, -10.35], [-3.826, 1.964, -10.19], [-0.037, 6.012, -10.148], [0.012, 1.462, -9.952], [-5.634, 5.763, -8.911], [2.002, 5.797, -8.929], [-1.927, 9.688, -8.825], [-2.018, 5.808, -8.824], [-1.963, 1.785, -8.734], [-5.778, 7.697, -7.567], [-1.926, 3.826, -7.505], [-5.708, 3.889, -7.458], [-1.946, 7.732, -7.476], [1.907, 7.596, -7.398], [-0.031, 7.678, -6.097], [-3.816, 3.844, -6.1], [-3.879, 7.706, -6.14], [-7.663, 3.851, -6.114], [0.013, 3.848, -6.153], [0.0, 9.616, -4.76], [-3.846, 5.77, -4.76], [-3.846, 9.616, -4.76], [0.0, 1.923, -4.76], [0.0, 5.77, -4.76], [1.923, 5.77, -3.4], [-1.923, 1.923, -3.4], [-1.923, 5.77, -3.4], [-1.923, 9.616, -3.4], [-5.77, 5.77, -3.4], [1.923, 7.693, -2.04], [-1.923, 3.846, -2.04], [-1.923, 7.693, -2.04], [-5.77, 3.846, -2.04], [-5.77, 7.693, -2.04], [-3.846, 7.693, -0.68], [-7.693, 3.846, -0.68], [0.0, 3.846, -0.68], [0.0, 7.693, -0.68], [-3.846, 3.846, -0.68], [-3.846, 9.616, 0.68], [0.0, 1.923, 0.68], [0.0, 5.77, 0.68], [0.0, 9.616, 0.68], [-3.846, 5.77, 0.68], [-1.923, 5.77, 2.04], [-1.923, 9.616, 2.04], [-5.77, 5.77, 2.04], [1.923, 5.77, 2.04], [-1.923, 1.923, 2.04], [-1.923, 7.693, 3.4], [-5.77, 3.846, 3.4], [-5.77, 7.693, 3.4], [1.923, 7.693, 3.4], [-1.923, 3.846, 3.4], [0.0, 3.846, 4.76], [0.0, 7.693, 4.76], [-3.846, 3.846, 4.76], [-3.846, 7.693, 4.76], [-3.846, 11.539, 4.76], [-0.018, 5.771, 6.15], [0.02, 9.614, 6.101], [-3.819, 5.768, 6.147], [-3.881, 9.622, 6.106], [0.006, 1.92, 6.103], [-1.934, 9.646, 7.392], [-5.772, 5.79, 7.46], [-1.9, 1.883, 7.467], [1.907, 5.77, 7.51], [-1.915, 5.773, 7.58], [-5.794, 3.845, 8.765], [-1.93, 7.834, 8.839], [1.918, 3.84, 8.858], [-1.875, 3.74, 8.886], [1.941, 7.684, 8.891], [-3.901, 3.748, 10.1], [-3.854, 7.566, 10.206], [-0.006, 7.821, 10.216], [-3.788, 11.431, 10.201], [0.071, 3.525, 10.28], [-3.233, 5.614, 11.269], [-0.861, 6.06, 11.454], [-0.008, 4.664, 11.497], [-3.989, 8.41, 11.636], [-4.053, 2.025, 11.671], [0.476, 1.67, 11.649], [-3.966, 10.017, 12.054], [2.157, 6.497, 12.562], [-1.491, 9.318, 12.657], [-2.961, 2.669, 12.751], [-0.703, 1.807, 12.873], [-3.794, 5.559, 12.852], [-0.646, 6.555, 13.011], [1.562, 4.077, 14.249], [-2.319, 10.619, 14.266], [-2.212, 1.392, 14.306], [-3.246, 4.083, 14.393], [2.533, 6.085, 14.431], [0.61, 2.134, 14.396], [-4.218, 6.878, 14.397], [-1.186, 7.982, 14.428], [-0.338, 5.12, 14.503], [-0.315, 0.18, 14.673], [-2.272, 6.004, 14.755], [-4.183, 2.158, 14.82], [-0.313, 5.001, 16.518], [-4.213, 6.973, 16.438], [-2.243, 1.172, 16.439], [-6.115, 3.117, 16.441], [2.547, 5.943, 16.518], [-1.286, 7.917, 16.487], [0.662, 2.169, 16.447], [-3.215, 4.072, 16.478], [0.652, 6.984, 16.396], [-3.214, 8.884, 16.406], [-1.304, 3.1, 16.386], [-5.148, 4.988, 16.363], [-0.339, 5.02, 18.604], [-4.174, 6.971, 18.536], [-2.244, 1.212, 18.542], [-6.128, 3.077, 18.532], [2.585, 5.964, 18.572], [-1.316, 7.921, 18.558], [0.633, 2.138, 18.542], [-3.222, 4.056, 18.568], [1.587, 4.061, 18.552], [-2.26, 5.988, 18.54], [-0.339, 0.22, 18.534], [-4.183, 2.14, 18.536], [-0.354, 5.028, 20.688], [-4.173, 6.946, 20.598], [-2.258, 1.177, 20.627], [-6.09, 3.096, 20.619], [2.547, 5.976, 20.648], [-1.29, 7.916, 20.657], [0.642, 2.134, 20.599], [-3.201, 4.063, 20.675], [0.621, 6.948, 20.653], [-3.203, 8.878, 20.602], [-1.297, 3.094, 20.586], [-5.118, 5.006, 20.642]]}}], "notes_on_the_results": {"notes": ["a negative interface energy may mean that the two crystals gain by reacting, or may come from where a free chemical potential was put in its range. The barrier is that of the arrangements found, and another search could give a different one", "the search could add or remove atoms at the chemical potentials given, as if from a reservoir, and the interface energy includes what that gained; had the two crystals been their only source, with pure elements left over, the same cells would give 2.35 J/m², or less if those elements reacted in turn"]}, "run_times": ["structure search with the learned potential PET-MAD (170 atoms): 1,080 s on 16 vCPUs (AMD EPYC).", "r²SCAN relaxation in our DFT code (170 atoms): 380 s on 16 vCPUs (AMD EPYC).", "r²SCAN single point in our DFT code (170 atoms): 659 s on 16 vCPUs (AMD EPYC)."]}